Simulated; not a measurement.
{"formula": "TiMn2Pt3", "space_group": "Cmmm", "property": "magnetic ground state among collinear orders", "method": {"name": "r²SCAN", "program": "dft", "known_error": "On metals of V to Ni other than oxides and halides in our tests, it told rightly whether a magnet has a net moment or is an antiferromagnet in 82 of 96, made strong magnets' net moments 14% too large on average, and gave moments to 13 of 22 that have no magnetic order. Its competing phases and elements may have used any of our builds. Put on one zero, their energies agreed within 0.13 meV per atom in nine of ten, but about one magnetic run in fifty ended in another state."}, "notes": ["The moments are spins alone, and a site's is that within a sphere whose radius is about 0.4 of its atom's shortest bond.", "A label such as Mn1 counts that element's sites, in the structure's order.", "The values with spin–orbit coupling rest on a further run, with no atom moved and the spins started along c. All the others leave it out.", "The polarisation is averaged over about 0.1 eV.", "Moments that are too large can reverse the polarisation's sign, as they do in iron.", "In our tests r²SCAN made most magnetic metals' net moments too large, a few by over half. A weak moment can be several times too large, and even a large one may not be real.", "r²SCAN's large moments on Mn made several metals' volumes over 5% too large in our tests."], "caution": "Some of these results are doubtful; see the notes after them.", "structure": {"cell": {"a": 4.01, "b": 12.055, "c": 7.424}, "sites": [["Ti", "4i", 0, 0.3346, 0], ["Mn", "2a", 0, 0, 0], ["Mn", "2d", 0, 0, 0.5], ["Mn", "4j", 0, 0.3356, 0.5], ["Pt", "4l", 0, 0.5, 0.2498], ["Pt", "8n", 0, 0.166, 0.2496]], "relaxed_in": "r²SCAN", "starting_structure": "a calculated one from the Alexandria database"}, "values": {"magnetic_order": "ferrimagnetic", "kind_of_order_is_decided_in_this_method": true, "net_moment_μB_per_formula_unit": 1.3, "magnetisation_T": 0.17, "site_moments_μB": {"Ti": 0.75, "Mn1": -3.8, "Mn2": -3.98, "Mn3": 4.13, "Pt2": 0.03}, "spin_polarisation_at_fermi_level_percent": 44, "with_spin_orbit": {"sizes_of_spin_moments_μB": {"Ti": 0.72, "Mn": {"from": 3.79, "to": 4.11}}, "net_spin_moment_μB_per_formula_unit": 1.25}, "without_it_on_the_same_k_points": {"sizes_of_spin_moments_μB": {"Ti": 0.75, "Mn": {"from": 3.8, "to": 4.13}}, "net_spin_moment_μB_per_formula_unit": 1.31}, "list_of_orders": [{"order": "the ground state's order (spins opposed in none of the Mn3–Mn3 pairs at 2.83 Å, all of the Mn2–Mn3 pairs at 2.86 Å and none of the Mn1–Mn2 pairs at 3.70 Å)", "energy_meV_per_magnetic_atom": -83}, {"order": "spins opposed in all of the Mn3–Mn3 pairs at 2.83 Å, half of the Mn2–Mn3 pairs at 2.86 Å and none of the Mn1–Mn2 pairs at 3.70 Å", "energy_meV_per_magnetic_atom": -78}, {"order": "spins opposed in all of the Mn3–Mn3 pairs at 2.83 Å, all of the Mn2–Mn3 pairs at 2.86 Å and none of the Mn1–Mn2 pairs at 3.70 Å", "energy_meV_per_magnetic_atom": -76}, {"order": "parallel spins on Mn1, Mn2 and Mn3 with Ti opposed", "energy_meV_per_magnetic_atom": 0}]}, "ground_state": {"method": "r²SCAN", "program": "dft", "energy_above_hull_meV_per_atom": 20}, "notes_on_the_results": {"notes": ["By their coarse meshes of k-points, the list's energies can be several meV off.", "Spins are opposed in all of the Mn2–Mn3 pairs at 2.82 Å and in none of the Mn3–Mn3 pairs at 2.88 Å.", "This is the lowest state found from 21 collinear starts. The list's distances and energies, per Mn, are from rougher runs with fewer k-points, on the structure relaxed from parallel spins. With the two compared states relaxed and with the full k-points, this state lies 91 meV per Mn below the state whose large Mn spins are parallel. The list leaves out further states, from −56 up.", "By our own fit to the orders' energies, the couplings compete. So a non-collinear order, which this search leaves out, may be lower."]}}